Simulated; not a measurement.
{"formula": "PbSe", "space_group": "Fm-3m", "property": "relaxed structure and ground state", "method": {"name": "r²SCAN-L", "program": "VASP 6.6.1", "in_general": "The crystal is relaxed with density functional theory in VASP, a plane-wave PAW code, using r²SCAN-L, a meta-GGA functional that takes the density's Laplacian in place of the orbitals' kinetic energy, with spin. DFT starts from a learned potential's guess (PET-MAD or PET-OMat) where that lies near the starting structure, and from the starting structure too where the guess goes far. A few collinear magnetic orders are tried wherever a moment survives, and the relaxation keeps the starting symmetry unless such an order lowers it. All this is at 0 K, for perfectly ordered crystals, without zero-point energy, spin–orbit coupling, a Hubbard U or long-range dispersion forces. VASP gives the energies, forces and stresses, and our own optimiser moves the atoms and the cell, with the stress corrected for the finite cutoff. With moments it converges badly in VASP at these settings. In our tests on 16 small magnets a tenth of its runs failed, and only four crystals had a result after four or more hours on 16 CPUs. Four elements that it doesn't take here converged in it to energies that seem too low by over 0.1 eV per atom, and a compound could do the same.", "caveats": ["Spin–orbit coupling, which is left out, may narrow or close this gap. In our tests on 186 insulators with lead, pooled over methods from PBE and r²SCAN to hybrids and G₀W₀, it took 0.3 eV off the gap in the median, and up to 1.4.", "In our tests this functional took one or more elements, which it isn't run on, to energies that seem too low by over 0.1 eV per atom. A compound could do the same."]}, "values": {"volume_Å3_per_atom": 29.71, "density_g_per_cm3": 8.0, "formation_energy_eV_per_atom": -0.675, "band_gap_eV": 0.69, "least_direct_gap_eV": 0.69, "magnetic_order": "none"}, "structure": {"cell": {"a": 6.195}, "sites": [["Pb", "4a", 0, 0, 0], ["Se", "4b", 0.5, 0.5, 0.5]], "relaxed_in": "r²SCAN-L", "starting_structure": "a measured one from the Crystallography Open Database", "before_relaxation": {"space_group": "Fm-3m", "cell": {"a": 6.121}, "sites": [["Pb", "4a", 0, 0, 0], ["Se", "4b", 0.5, 0.5, 0.5]]}}, "measured": ["Measured at 298 K: a = 6.121 Å (Noda et al., Acta Crystallographica C, 1987; COD 9011360). The relaxed volume is 3.7% larger."], "notes_on_the_results": {"notes": ["Relaxed PbSe: space group Fm-3m, 2 atoms in the primitive cell, 29.71 Å³ per atom, 8.00 g/cm³", "Neighbours: Pb has 6 Se at 3.10 Å [PbSe₆ octahedron]. Se has 6 Pb at 3.10 Å.", "Formation energy: −0.675 eV per atom, from fcc Pb (space group Fm-3m) and trigonal Se (space group P3_121).", "Magnetism: no moments survive from a start with parallel spins.", "Band gap (r²SCAN-L): 0.69 eV, direct, at L. Spin–orbit coupling, which is left out, may narrow or close this gap. In our tests on 186 insulators with lead, pooled over methods from PBE and r²SCAN to hybrids and G₀W₀, it took 0.3 eV off the gap in the median, and up to 1.4."]}, "run_times": {"this_calculation": ["VASP, r²SCAN-L single point, 2 runs (2 atoms): 31 s (5×5×5 k-mesh, spin-polarised, light settings) and 41 s (7×7×7 k-mesh) on 4 vCPUs (Intel Xeon).", "The learned potential PET-OMat, finite-difference Hessian to precondition DFT's relaxation (2 atoms): 9 s on 4 vCPUs (AMD EPYC).", "VASP, r²SCAN-L relaxation (2 atoms, 5×5×5 k-mesh, 3 steps): 71 s on 4 vCPUs (Intel Xeon).", "VASP, r²SCAN-L single point with band energies (2 atoms, 6×6×6 k-mesh, bands at 49 k-points): 54 s on 4 vCPUs (Intel Xeon).", "Together these used 14 vCPU-minutes."]}}